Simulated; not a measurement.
{"formula": "KUO3", "space_group": "Pm-3m", "property": "refractive index and optical absorption", "method": {"name": "r²SCAN+U by independent particles, moved to HSE06's gap, without excitons, local fields, phonons or spin–orbit coupling", "program": "dft", "known_error": "We have no test on magnets, and in our tests on 54 other crystals with direct gaps over 1.2 eV, it missed the refractive index measured below the gap by 3% on average."}, "notes": ["Spin–orbit coupling, which is left out, splits a partly filled f shell, and may change the gap and this spectrum markedly.", "The onsets share the error of HSE06's gap. We have no test on such magnets, and in our tests on four magnetic dioxides of actinides HSE06 missed the measured gap by 0.3 eV on average.", "The remaining notes are on the crystal's structure and ground state.", "The ground state's moments on uranium are the spins alone, without the orbital moments that spin–orbit coupling brings. The real moments on uranium, and their order, may be quite different, or they may vanish.", "In our tests on UO₂, CeO₂ and CeF₃, the gap in r²SCAN+U was about 1 to 3 eV too narrow (against the measured gaps in Chen and Kaltsoyannis, J. Phys. Chem. C 126, 11426, 2022; Lukens et al., Chemical Science, 2023; and Itoh et al., Journal of Luminescence, 2009).", "With spin–orbit coupling a gap in r²SCAN+U is usually too narrow, so it needn't be nearer the real one than the gap without.", "r²SCAN+U can choose the wrong magnetic order, or give one to a crystal that really has none."], "values": {"refractive_index_at_long_wavelengths": 2.0, "electronic_permittivity": 4.0, "refractive_index_at_589_nm": 2.05, "abbe_number": 28, "onset_of_direct_absorption_at_1_per_μm_eV": 5.01, "onset_above_band_gap_eV": 1.25, "onset_of_direct_absorption_at_10_per_μm_eV": 5.09, "direct_absorption_at_589_nm_per_μm": 0, "efficiency_of_an_ideal_solar_cell_0.5_μm_thick_by_direct_absorption_percent": 0.0}, "structure": {"cell": {"a": 4.308}, "sites": [["K", "1a", 0, 0, 0], ["U", "1b", 0.5, 0.5, 0.5], ["O", "3c", 0, 0.5, 0.5]], "relaxed_in": "r²SCAN+U (U = 1 eV on uranium)", "starting_structure": "a calculated one from the Materials Project"}, "ground_state": {"method": "r²SCAN+U", "program": "dft", "energy_above_hull_meV_per_atom": 0, "magnetic_order": "antiferromagnetic"}, "notes_on_the_results": {"notes": ["Every transition is moved up by 1.31 eV, which makes the least direct gap 3.77 eV, as in HSE06. That is also its band gap, to within 0.02 eV.", "The transition across r²SCAN+U's least direct gap is forbidden or nearly so: its Kane energy 2|p|²/m is under 0.01 eV. The first transition at that point whose mean Kane energy is 1 eV or more lies 1.25 eV higher.", "Direct absorption that is under 1 per μm, but can still matter in a thick piece, begins at the least direct gap of 3.77 eV.", "Up to 11 eV, the mean ε₂, smoothed, has peaks of 4.5 at 6.0 eV, 8.8 at 7.2 eV, 4.2 at 8.1 eV and 4.3 at 8.8 eV.", "In a magnet one shift for all transitions is crude, and those within an ion's own shell, which colour many such crystals, are missing. With uranium, spin–orbit coupling could lower the edge by as much as 1.2 eV. If p, d or f levels of uranium form a band edge, spin–orbit coupling mixes them, which can brighten a weak or forbidden transition, though not one that parity forbids. r²SCAN+U misplaces the f levels of uranium, so the transitions from or to them are unreliable."]}, "run_times": {"this_property": ["HSE06 single point with band energies, 2 runs (10 atoms, 4×4×4 k-mesh, bands at 1 k-point, spin-polarised): 40 to 41 s each on 16 vCPUs (AMD EPYC).", "PBEsol+U single point, 2 runs (10 atoms, 16 k-points, spin-polarised): 5 s each on 4 vCPUs (AMD EPYC).", "PBEsol+U search for the lowest filling of the orbitals (10 atoms, 16 k-points, spin-polarised, light settings): 4 s on 4 vCPUs (AMD EPYC).", "r²SCAN+U single point with independent-particle optics, 2 runs (10 atoms, 6×6×6 k-mesh, spin-polarised): 19 s (1 k-point for the optics, 40 empty bands) and 2.3 min (58 empty bands) on 4 vCPUs (AMD EPYC).", "Together these used 33 vCPU-minutes."]}}